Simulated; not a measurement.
{"step": "CH3F* → CH3* + F*", "face": "IrAl(110)", "about": "Part of a network of reactions for the thermal atomic layer deposition of IrAl on itself. The slab was cut from the crystal at rev-vdW-DF2's lattice (a = 3.006 Å), and is 6.5 Å thick, with its lowest 50% of atoms held and Al and Ir outermost. In rev-vdW-DF2 it had the lowest surface energy, by only 1 to 3%, of 8 endings of 5 low-index faces that aren't polar, each in its smallest cell, at chemical potentials midway between those of the film's equilibria with its two neighbouring solids. In rev-vdW-DF2's tests of this slab with Cl, CO and an adatom, a finer k-mesh than the energies' moved an energy of adsorption by up to 0.04 eV (2.2%), a wider cell (where the site was the same) by 0.02 eV (1.0%), and more held layers by 0.08 eV (4.1%), where the percentages are of those energies' mean size.", "method": "Plane-wave PAW DFT in our DFT code. rev-vdW-DF2 made the structures and vibrations, from starts that learned potentials proposed, and r²SCAN+rVV10, optB88-vdW and RPBE are single points on those structures. optB88-vdW is close kin to rev-vdW-DF2, so their agreement shows little, and RPBE has no dispersion, so it binds large fragments too weakly. A star marks what is adsorbed. Each fragment is alone in its cell on a clean face, where a film that grows is crowded and rough. Energies are electronic, with no zero-point energy unless they say so. The slab is Al32Ir32, with its lowest 32 atoms held, in a cell of 1.02 nm² by 22.5 Å, with a dipole correction. Its k-mesh is 2×2 shifted for structures and 3×3 for energies, which are extrapolated from a Gaussian smearing of 0.2 eV. Each energy had a search for lower electronic states. rev-vdW-DF2's also tested for a magnet, and the other methods have spin only where it found one. Wavenumbers are with the slab held still, so by the reduced mass the stretch of a bond to one of its atoms is too low, by up to about half where that atom is much the lighter. Reactants and products are each at their lowest found, and apart, from runs that aren't among those timed here. Free molecules and solids were relaxed in rev-vdW-DF2 too, in cells and meshes of their own, and each method has one cutoff for them and the slab. Atoms count as bonded within 1.22 times the sum of their covalent radii plus 0.1 Å, and hollows of different stacking aren't told apart.", "search": "The learned potential PET-MAD began 36 scans and 80 guesses with the bonds half made, and refined the lowest. Another learned potential climbed from 32 copies of the lowest tops. DFT tried 2 of the lowest paths, and a lower one may exist. Moves between sites and conformers are taken to be faster than the step. One calculator jumped between all these structures, which is the likely cause of any warning on its trajectory's energy.", "known_errors": ["Against 15 barriers of small molecules on Ru, Rh, Ir and NiAl, derived from measurements (three are those of functionals that match molecular beams, one of them RPBE), the mean absolute error was 0.41 eV (46% of the mean size) in rev-vdW-DF2, 0.50 (55%) in r²SCAN+rVV10, 0.35 (39%) in optB88-vdW and 0.16 (18%) in RPBE. On average rev-vdW-DF2 put the 7 from the gas 0.56 eV (77%) too low, the 5 splittings on the surface 0.29 eV (31%) too low and the 3 recombinations 0.28 eV (22%) too high. In rev-vdW-DF2, 29 differences between them of over 0.2 eV (0.87 on average) were 58% off, and 86% had the right sign. So rev-vdW-DF2 missed our pass mark (0.2 eV and 25%, with differences under 50% off and 85% right in sign). RPBE met it. Trends between faces are barely tested. No measured case had a halogen, a precursor or a large ligand, or was on Mo or a silicide.", "A random 162 steps were searched again on PET-MAD alone, about three times as hard and from another seed. In rev-vdW-DF2 its top was over 0.1 eV lower (about 14% of a typical barrier) in 24, and that much higher in 11. Only 10 of the lower ones were converged saddles that lead to the products, and those were at most 0.5 eV lower.", "As a test of the program alone, VASP made r²SCAN+rVV10 single points on the same structures for 1099 steps of smaller fragments without spin. Its barriers differed from our DFT code's by a mean 0.004 eV (0.6% of their mean size), and by at most 0.03."], "outcome": "The top is a saddle that was converged on DFT's forces, with a negative curvature along its mode. DFT relaxations from its two sides gave the structures before and after it. Those could stop at 0.05 eV/Å, so either may be a shelf and no true minimum.", "top_above_the_reactants_eV": {"rev-vdW-DF2": 0.95, "r²SCAN+rVV10": 0.97, "optB88-vdW": 0.86, "RPBE": 1.0, "range": "0.14 eV, 15% of their mean size (0.11 eV without RPBE)"}, "top_above_the_free_molecule_eV": {"rev-vdW-DF2": 0.65, "r²SCAN+rVV10": 0.6, "optB88-vdW": 0.51, "RPBE": 1.1, "range": "0.59 eV, 83% of their mean size (0.14 eV without RPBE)", "signs": "agree"}, "reaction_energy_eV": {"rev-vdW-DF2": -1.03, "r²SCAN+rVV10": -1.02, "optB88-vdW": -1.1, "RPBE": -0.94, "range": "0.16 eV, 16% of their mean size (0.08 eV without RPBE)", "signs": "agree"}, "rates": {"about": "By transition-state theory, at kT/h over the highest in free energy of the top and the two sides, with no tunnelling, diffusion or count of equivalent paths. Where two fragments meet, a constant is per site, and is to be multiplied by both coverages. The adsorbate's atoms vibrate harmonically on a rigid slab, with imaginary modes and those under 50 cm⁻¹ raised to that, which understates the entropy of what is loosely bound.", "°C": [200, 300, 400], "forward": {"rev-vdW-DF2_zero_point_change_to_the_top_eV": -0.13, "rev-vdW-DF2_prefactor_over_the_top_at_300_°C_per_s": "7.8e+12", "log10_rate_constant_per_s": {"rev-vdW-DF2": [4.0, 5.6, 6.8], "r²SCAN+rVV10": [3.8, 5.5, 6.6], "optB88-vdW": [5.0, 6.4, 7.5], "RPBE": [3.5, 5.2, 6.4], "range": [1.5, 1.2, 1.1], "range_without_RPBE": [1.2, 0.9, 0.9]}}, "backward": {"rev-vdW-DF2_zero_point_change_to_the_top_eV": -0.05, "rev-vdW-DF2_prefactor_over_the_top_at_300_°C_per_s": "9.1e+12", "log10_rate_constant_per_s": {"rev-vdW-DF2": [-7.6, -4.0, -1.4], "r²SCAN+rVV10": [-7.7, -4.1, -1.5], "optB88-vdW": [-7.4, -3.8, -1.2], "RPBE": [-7.2, -3.6, -1.1], "range": [0.5, 0.5, 0.4], "range_without_RPBE": [0.3, 0.3, 0.3]}}, "from_the_gas": {"about": "Of an ideal gas that is trapped at every collision, and then either leaves or takes this step, on 15 sites a nm².", "collisions_per_site_and_s_at_10_Pa": [14000.0, 13000.0, 12000.0], "log10_chance_per_collision": {"rev-vdW-DF2": [-8.2, -6.9, -6.0], "r²SCAN+rVV10": [-7.7, -6.5, -5.7], "optB88-vdW": [-6.7, -5.7, -4.9], "RPBE": [-13.0, -10.9, -9.3], "range": [6.3, 5.2, 4.4], "range_without_RPBE": [1.5, 1.2, 1.1]}}}, "in_rev-vdW-DF2": {"apart": {"CH3F*": "F to 1 Al", "CH3*": "C to 1 Ir", "F*": "F to 1 Al"}, "along_the_path": {"before": {"eV_against_the_top_on_the_structures_mesh": -0.94, "parting_C1–F5_Å": 1.44, "bonded": "F to 1 Al"}, "top": {"eV_against_the_top_on_the_structures_mesh": 0.0, "parting_C1–F5_Å": 2.12, "bonded": "F to 1 Al"}, "after": {"eV_against_the_top_on_the_structures_mesh": -2.12, "parting_C1–F5_Å": 3.08, "bonded": "C to 1 Ir; F to 1 Al"}}, "at_the_top": {"bonds_to_the_slab_Å": {"F5–Al(s)": [1.76]}, "own_bonds_Å": {"C1–H2": 1.08, "C1–H3": 1.09, "C1–H4": 1.09}, "bader_charge_e": -0.54, "bader_charges_e": {"C1": 0.03, "H2": 0.09, "H3": 0.07, "H4": 0.08, "F5": -0.82}, "work_function_eV": {"clean": 5.22, "with_it": 4.88}, "moment_of_the_cell_μB": 0.39, "largest_move_of_a_slab_atom_Å": 0.33, "wavenumbers_cm-1": "369i 48 76 86 105 144 397 497 626 937 1360 1366 3018 3191 3221", "structure_Å": "C1 0.00 0.00 3.06; H2 0.76 -0.29 3.77; H3 0.13 0.93 2.50; H4 -0.99 -0.45 3.11; F5 0.80 -1.70 2.09; Al(s) 0.82 -1.79 0.33"}}, "notes": ["The top's structure and vibrations were found without spin. Its single point has spin, which lowers it by 0.04 eV in rev-vdW-DF2.", "No barrier was sought between the gas and its adsorbed state."], "run_times": ["a search for a fragment's poses with the learned potential PET-MAD (69 atoms): 92 s on 16 vCPUs (AMD EPYC).", "a search for a step's saddles with the learned potential PET-MAD (69 atoms): 1,991 s on 16 vCPUs (AMD EPYC).", "rev-vdW-DF2 search for a saddle and its ends in our DFT code, with the learned potential PET-MAD choosing the steps, 2 runs (69 atoms): 318 to 2,189 s each on 16 vCPUs (AMD EPYC).", "rev-vdW-DF2 relaxation of a slab in our DFT code (64 atoms): 18 s on 16 vCPUs (AMD EPYC).", "rev-vdW-DF2 single point on a slab in our DFT code, with a search for lower electronic states, 3 runs (64 to 69 atoms): 18 to 228 s each on 16 vCPUs (AMD EPYC).", "r²SCAN+rVV10 single point on a slab in our DFT code, with a search for lower electronic states, 2 runs (64 to 69 atoms): 67 to 194 s each on 16 vCPUs (AMD EPYC).", "optB88-vdW single point on a slab in our DFT code, with a search for lower electronic states, 2 runs (64 to 69 atoms): 24 to 190 s each on 16 vCPUs (AMD EPYC).", "RPBE single point on a slab in our DFT code, with a search for lower electronic states, 2 runs (64 to 69 atoms): 18 to 138 s each on 16 vCPUs (AMD EPYC).", "searches for saddles and their ends with a learned potential, and not DFT (69 atoms): 29 s on one shared H100.", "rev-vdW-DF2 force constants of an adsorbate by finite differences in our DFT code (69 atoms): 308 s on 16 vCPUs (AMD EPYC)."]}